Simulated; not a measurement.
{"formula": "Y2C2Te", "space_group": "C2/c", "property": "electric field gradients and quadrupole couplings", "method": {"name": "r²SCAN", "program": "dft", "known_error": "In our tests on 74 crystals, 83 quadrupole couplings of various elements lay typically 10% from the measured ones, and within 25% four times in five, though small ones can be far off."}, "notes": ["The gradients are for atoms at rest. Vzz is the tensor's principal value of largest size.", "Spin–orbit coupling is left out, which can move the gradients at and beside Te. In our tests it moved some heavy elements' by next to nothing, and Bi's in Bi₂Se₃ by over half."], "caution": "Some of these results are doubtful; see the notes after them.", "structure": {"cell": {"a": 14.152, "b": 4.143, "c": 7.04, "beta": 101.73}, "sites": [["Y", "8f", 0.1528, 0.1825, 0.1396], ["C", "8f", 0.2302, 0.3732, 0.5363], ["Te", "4e", 0, 0.7086, 0.25]], "relaxed_in": "r²SCAN", "starting_structure": "a calculated one from the Alexandria database"}, "values": {"sites": {"Y": {"Vzz_1e21_V_per_m2": -8.69, "asymmetry": 0.28}, "C": {"Vzz_1e21_V_per_m2": -4.9, "asymmetry": 0.23, "Vzz_axis": "towards a neighbouring C"}, "Te": {"Vzz_1e21_V_per_m2": 7.0, "asymmetry": 0.2}}}, "ground_state": {"method": "r²SCAN", "program": "dft", "energy_above_hull_meV_per_atom": 29, "magnetic_order": "none"}, "notes_on_the_results": {"notes": ["By Löwdin's projections, C's p orbital along the axis of Vzz holds 1.22 electrons, and the two across it 1.01 each on average. These counts move charge from anions to cations, so they compare only between sites with like neighbours, and to about 0.03 electron. In our tests such counts followed large changes of a gradient, but not always those of about 10%.", "At Y and Te, a coarser mesh of k-points may change the gradient by up to a quarter, or by 0.04 × 10²¹ V/m² where it is small.", "The remaining notes are on the crystal's structure and ground state.", "The crystal lies 29 meV per atom above another structure of this formula, one from our own calculations in space group Cmcm."]}, "run_times": {"this_property": ["r²SCAN single point with electric field gradients, 2 runs (10 atoms): 14 s (972 k-points) and 26 s (2,000 k-points) on 16 vCPUs (AMD EPYC).", "r²SCAN single point (10 atoms, 432 k-points): 15 s on 16 vCPUs (AMD EPYC).", "Together these used 15 vCPU-minutes."]}}